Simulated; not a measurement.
{"fragment": "Sc(N(CH3)2)3", "formula": "ScC6H18N3", "face": "ScSi(010)", "about": "Part of a network of reactions for the thermal atomic layer deposition of ScSi on itself. The slab was cut from the crystal at rev-vdW-DF2's lattice (a = 3.975, b = 9.870, c = 3.658 Å), and is 7.6 Å thick, with its lowest 50% of atoms held and Sc and Si outermost. In rev-vdW-DF2 it had the lowest surface energy of 26 endings of 9 low-index faces that aren't polar, each in its smallest cell, at chemical potentials midway between those of the film's equilibria with its two neighbouring solids. In rev-vdW-DF2's tests of this slab with Cl, CO and an adatom, a finer k-mesh than the energies' moved an energy of adsorption by up to 0.01 eV (0.6%), a wider cell (where the site was the same) by 0.007 eV (0.3%), and more held layers by 0.02 eV (1.1%), where the percentages are of those energies' mean size. Its low work function can bring the program's warning of density in the vacuum, but 7.5 Å more vacuum moved the energies of HN(CH₃)₂, CH₃ and Br by at most 0.001 eV (0.1% of their binding).", "method": "Plane-wave PAW DFT. rev-vdW-DF2 made the structures and vibrations, from starts that learned potentials proposed, and r²SCAN+rVV10, optB88-vdW and RPBE are single points on those structures. optB88-vdW is close kin to rev-vdW-DF2, so their agreement shows little, and RPBE has no dispersion, so it binds large fragments too weakly. A star marks what is adsorbed. Each fragment is alone in its cell on a clean face, where a film that grows is crowded and rough. Energies are electronic, with no zero-point energy unless they say so. The slab is Sc44Si44, with its lowest 44 atoms held, in a cell of 1.60 nm² by 25 Å, with a dipole correction. Its k-mesh is 2×2 shifted for structures and 2×2 shifted for energies, which are extrapolated from a Gaussian smearing of 0.2 eV. Each energy had a search for lower electronic states. rev-vdW-DF2's also tested for a magnet, and the other methods have spin only where it found one. Free molecules and solids were relaxed in rev-vdW-DF2 too, in cells and meshes of their own, and each method has one cutoff for them and the slab. Atoms count as bonded within 1.22 times the sum of their covalent radii plus 0.1 Å, and hollows of different stacking aren't told apart. Wavenumbers are with the slab held still, so by the reduced mass the stretch of a bond to one of its atoms is too low, by up to about half where that atom is much the lighter.", "search": "The learned potential PET-MAD relaxed 112 starts, which were made by bringing the free molecule down onto the face, and as that could put its centre on the slab, 72 more that were docked. It then tried 96 changes to the lowest. Another learned potential relaxed 144 more starts. DFT relaxed 4 of the proposed structures.", "known_errors": ["Against 9 binding energies of H, O and small molecules on Ru, Rh and Ir, derived from measurements, the mean absolute error was 0.33 eV (29% of the mean size) in rev-vdW-DF2, 0.49 (43%) in r²SCAN+rVV10, 0.33 (29%) in optB88-vdW and 0.29 (25%) in RPBE. In rev-vdW-DF2, all of them were too strong. RPBE's error is mostly that of NH₃ and two alkanes, which it binds too weakly or not at all. In rev-vdW-DF2, 7 differences between them of over 0.2 eV (0.61 on average) were 25% off, and 100% had the right sign. So rev-vdW-DF2 missed our pass mark (0.2 eV and 25%, with differences under 50% off and 85% right in sign). Trends between faces are barely tested. No measured case had a halogen, a precursor or a large ligand, or was on Mo or a compound.", "In all 26 whole reactions that were checked against tabulated enthalpies (of metal halides, carbonyls and RuO₄), all four methods put the way from the gaseous precursor to the film too far uphill, by a mean 1.6 to 1.9 eV a molecule (47% to 57% of the mean size). Their spread doesn't show this error, and how it's shared among the steps is unknown.", "A random 75 early fragments were searched again, about three times as hard and from another seed. In rev-vdW-DF2 that found a state over 0.1 eV lower (3% of a mean formation energy) in 6 of them, by at most 0.8 eV. The larger ones among them had had about 50 to 65 starts on PET-MAD, where later ones have 112."], "adsorption_energy_eV": {"reaction": "Sc(N(CH3)2)3(g) → Sc(N(CH3)2)3*", "rev-vdW-DF2": -3.82, "r²SCAN+rVV10": -4.07, "optB88-vdW": -4.04, "RPBE": -1.7, "range": "2.37 eV, 70% of their mean size (0.25 eV without RPBE)", "signs": "agree"}, "formation_energy_eV": {"reaction": "Sc(solid) + 6 CH4(g) + 3 NH3(g) → Sc(N(CH3)2)3* + 7.5 H2(g)", "rev-vdW-DF2": 0.96, "r²SCAN+rVV10": 1.44, "optB88-vdW": 0.5, "RPBE": 4.23, "range": "3.73 eV, 209% of their mean size (0.94 eV without RPBE)", "signs": "agree"}, "desorption": {"about": "Whole, by detailed balance with an ideal gas, assuming that every collision sticks with no barrier, on 15 sites a nm². It may react sooner. The adsorbate's atoms vibrate harmonically on a rigid slab, with imaginary modes and those under 50 cm⁻¹ raised to that, which understates the entropy of what is loosely bound.", "°C": [200, 300, 400], "rev-vdW-DF2_zero_point_change_on_adsorbing_eV": 0.01, "free_energy_of_adsorption_at_10_Pa_eV": {"rev-vdW-DF2": [-2.28, -1.97, -1.65], "r²SCAN+rVV10": [-2.53, -2.21, -1.9], "optB88-vdW": [-2.5, -2.18, -1.87], "RPBE": [-0.16, 0.16, 0.47]}, "log10_rate_constant_per_s": {"rev-vdW-DF2": [-20.5, -13.5, -8.7], "r²SCAN+rVV10": [-23.2, -15.7, -10.5], "optB88-vdW": [-22.8, -15.4, -10.3], "RPBE": [2.1, 5.1, 7.2], "range": [25.3, 20.8, 17.7], "range_without_RPBE": [2.7, 2.2, 1.8]}}, "in_rev-vdW-DF2": {"bonded": "Sc to 3 Sc and 1 Si; N to 1 Sc (×3)", "bonds_to_the_slab_Å": {"Sc1–Si(s)": [2.63], "Sc1–Sc(s)": [3.05, 3.32, 3.34], "N6–Sc(s)": [2.29], "N15–Sc(s)": [2.28], "N24–Sc(s)": [2.34]}, "own_bonds_Å": {"Sc1–N6": 2.17, "C2–N6": 1.47, "N6–C7": 1.47, "Sc1–N15": 2.21, "C11–N15": 1.47, "Sc1–C16": 2.7, "N15–C16": 1.46, "Sc1–N24": 2.2, "C20–N24": 1.47, "N24–C25": 1.47}, "bader_charge_e": -0.63, "bader_charges_e": {"Sc1": 1.62, "C2": 0.3, "N6": -1.21, "C7": 0.29, "C11": 0.31, "N15": -1.21, "C16": 0.29, "C20": 0.29, "N24": -1.21, "C25": 0.32}, "work_function_eV": {"clean": 2.94, "with_it": 2.6}, "d_band_centre_of_the_bonded_atoms_when_clean_eV": 1.38, "largest_move_of_a_slab_atom_Å": 0.21, "wavenumbers_cm-1": "55 66 75 82 97 109 125 129 145 146 158 164 172 179 183 188 202 230 246 251 261 275 299 309 332 334 350 447 471 486 879 884 893 1022 1027 1030 1061 1066 1068 1082 1086 1099 1111 1112 1116 1184 1188 1200 1361 1373 1381 1389 1396 1400 1405 1407 1413 1416 1427 1432 1436 1440 1445 1447 1451 1456 2789 2812 2824 2826 2830 2836 2837 2843 2857 2871 2874 2880 2884 2921 2955 2957 2996 3038", "poses_and_their_eV_above_it_on_the_structures_mesh": [["Sc to 3 Sc and 1 Si; N to 1 Sc (×3)", 0.0], ["Sc to 3 Sc and 1 Si; N to 1 Sc (×2); C to 1 Sc", 0.25]], "structure_Å": "Sc1 0.00 0.00 2.12; C2 -0.79 2.86 3.02; H3 -1.76 2.60 2.58; H4 -0.65 3.95 2.91; H5 -0.82 2.65 4.11; N6 0.31 2.13 2.36; C7 1.56 2.65 2.91; H8 1.65 2.46 4.00; H9 2.43 2.21 2.40; H10 1.62 3.76 2.78; C11 -3.18 0.46 3.17; H12 -3.45 1.39 2.65; H13 -2.82 0.72 4.19; H14 -4.11 -0.13 3.29; N15 -2.18 -0.29 2.40; C16 -1.98 -1.59 3.02; H17 -1.77 -1.52 4.11; H18 -2.85 -2.28 2.90; H19 -1.14 -2.14 2.54; C20 2.98 -0.54 3.13; H21 2.74 -0.28 4.18; H22 3.86 -1.21 3.15; H23 3.29 0.39 2.62; N24 1.85 -1.16 2.43; C25 1.63 -2.49 3.02; H26 2.54 -3.12 2.95; H27 1.35 -2.42 4.10; H28 0.84 -3.05 2.50; Si(s) -0.09 -0.48 -0.47; Sc(s) 0.25 2.24 0.07; Sc(s) 2.51 -1.05 0.19; Sc(s) -2.71 -0.02 0.19"}, "run_times": ["a search for a fragment's poses with the learned potential PET-MAD (116 atoms): 1,643 s on 16 vCPUs (AMD EPYC).", "relaxations with a learned potential, and not DFT (116 atoms): 43 s on one shared H100.", "rev-vdW-DF2 relaxation of a slab, 5 runs (88 to 116 atoms): 95 to 692 s each on 16 vCPUs (AMD EPYC, Intel Xeon).", "rev-vdW-DF2 single point on a slab, with a search for lower electronic states, 3 runs (88 to 116 atoms): 84 to 289 s each on 16 vCPUs (AMD EPYC, Intel Xeon).", "r²SCAN+rVV10 single point on a slab, with a search for lower electronic states, 2 runs (88 to 116 atoms): 126 to 475 s each on 16 vCPUs (AMD EPYC).", "optB88-vdW single point on a slab, with a search for lower electronic states, 2 runs (88 to 116 atoms): 46 to 48 s each on 16 vCPUs (AMD EPYC, Intel Xeon).", "RPBE single point on a slab, with a search for lower electronic states, 2 runs (88 to 116 atoms): 42 to 45 s each on 16 vCPUs (AMD EPYC).", "rev-vdW-DF2 force constants of an adsorbate by finite differences in the DFT code, 5 runs (116 atoms): 721 to 1,290 s each on 16 vCPUs (AMD EPYC, Intel Xeon)."]}